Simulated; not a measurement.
{"formula": "C6H7NO2S", "space_group": "Pc", "property": "point defect", "of": {"defect": "S vacancy"}, "method": {"name": "r²SCAN+rVV10 supercell at one k-point, searched from several starting structures in PBEsol, corrected for its size, and set against HSE06's band edges", "program": "VASP 6.6.1, with our DFT code for the band edges and the permittivity, and pydefect 0.10.1 for the correction", "known_error": "Seven anion vacancies' levels were 0.6 eV from measured ones on average; formation energies were 0.5 eV off for Schottky and Frenkel pairs, nearly all in halides, and a like calculation of neutral oxygen vacancies was 0.8 eV off."}, "notes": ["Charges from +2 to −2 were calculated, in a supercell of 68 atoms whose images lie 9.4 Å apart. There, at one mean-value k-point, away from Γ, VASP relaxed 13 defect structures with PBEsol, and then, with r²SCAN+rVV10, the best at each charge that the defect held. A relaxation stops, often at its first step in the second functional, once it is predicted to gain under 4 meV more in the first or 8 meV in the second, and that gain is counted. One that runs out of steps may have up to 50 meV left. The size correction (after Kumagai and Oba) uses a static permittivity of 3.2 to 4.6 by axis.", "The remaining notes are on the crystal's structure and ground state.", "In a crystal of molecules, the gap in r²SCAN+rVV10 was typically 35 to 45% narrower than by G₀W₀ in our tests."], "caution": "Some of these results are doubtful; see the notes after them.", "structure": {"cell": {"a": 8.065, "b": 4.902, "c": 8.644, "beta": 108.08}, "sites": [["C", "2a", 0, 0.0329, 0], ["C", "2a", 0.0053, 0.4161, 0.8229], ["C", "2a", 0.1729, 0.0831, 0.0884], ["C", "2a", 0.1783, 0.4634, 0.9124], ["C", "2a", 0.2614, 0.2991, 0.0449], ["C", "2a", 0.918, 0.2006, 0.8684], ["H", "2a", 0.2486, 0.3701, 0.379], ["H", "2a", 0.2391, 0.0484, 0.6898], ["H", "2a", 0.3959, 0.3391, 0.1143], ["H", "2a", 0.5999, 0.4838, 0.8774], ["H", "2a", 0.5978, 0.1863, 0.974], ["H", "2a", 0.9294, 0.1362, 0.5303], ["H", "2a", 0.9385, 0.4559, 0.2203], ["O", "2a", 0.6532, 0.275, 0.607], ["O", "2a", 0.6674, 0.152, 0.2632], ["N", "2a", 0.5797, 0.2784, 0.8643], ["S", "2a", 0.6962, 0.1388, 0.7622]], "relaxed_in": "r²SCAN+rVV10", "starting_structure": "a measured one from the Crystallography Open Database"}, "values": {"stable_charges": null, "transition_levels": null, "formation_energy_with_fermi_level_at_valence_band_top_eV": null, "formation_energy_with_fermi_level_in_mid_gap_eV": null}, "ground_state": {"method": "r²SCAN+rVV10", "program": "our DFT code", "energy_above_hull_meV_per_atom": 222, "magnetic_order": "none"}, "notes_on_the_results": {"notes": ["The band edges are HSE06's, by our DFT code, 4.9 eV apart. Aligned by the mean electrostatic potential, HSE06's valence-band top lies 0.37 eV below r²SCAN+rVV10's, and its conduction-band bottom 0.38 eV above r²SCAN+rVV10's, whose gap is 4.18 eV with the supercell's settings. Unless it is said below, a deep level stays put while those edges move, so its depth changes by that edge's shift.", "The defect's levels aren't settled, since at a charge of +2, 0, −1 and −2 the whole cell rearranged. Started from the same rearrangement, the perfect supercell gains nothing that matters in PBEsol, so the rearrangement is the defect's own, and reaches too far for this cell.", "The study goes on without counting those runs of the defect, so none of the numbers below is settled. That leaves no calculated state at a charge of +2, −1 and −2, though one there may be stable. It may lie far lower, so any formation energy below may be far too high, and any charge beyond those that were calculated is a guess. As the Fermi level rises through the gap, the defect's charge goes from +1 to 0. (+1/0) lies 0.12 eV above the valence-band top and 4.80 eV below the conduction-band bottom.", "At a charge of 0, one O atom nearby moves 1.4 Å, into the empty site, and then has 1 O at 1.44 Å, 1 C at 1.47 Å and 1 N at 1.49 Å. At a charge of +1, with one unpaired electron and 47% of the atoms' spin on one O, one O atom nearby moves 1.4 Å, into the empty site, and then has 1 O at 1.37 Å, 1 C at 1.47 Å and 1 N at 1.50 Å, while one other O atom moves 0.8 Å towards the site.", "Formation energy, not settled: 5.83 eV with the Fermi level in mid-gap (5.71 eV at the valence-band top and 5.83 eV at the conduction-band bottom), with a chemical potential, counted from the element at 0 K, of −0.09 eV for S, in equilibrium with elemental C, solid H₂O from the Materials Project, solid (NH₄)₂S₅ from the Materials Project, solid (NH₄)₂S from OQMD and solid (NH₄)₂CO₃·H₂O from OQMD. By these energies the crystal can't form from H₂, N₂ and O₂ at 1000 K and 1 bar (−0.71 eV for H, −1.03 eV for N and −1.10 eV for O), so, of the growths that its competing phases allow, the one that needs the least of those gases is taken, whether or not it is the best. These energies put the crystal 222 meV per atom above its competing phases of other formulas, so it is taken as level with them, which narrows the chemical potentials' range or fixes them.", "At a charge of +2, 0, −1 and −2 at least one starting structure didn't settle, or rearranged the whole cell, and is left out. (+1/0) lies inside r²SCAN+rVV10's own valence band, and is in the gap only if it really stays put while that edge moves to HSE06's.", "These further numbers aren't settled. States at a charge of +2, 0, −1 and −2 aren't counted, since the whole cell rearranged. If they are counted, then by r²SCAN+rVV10's own states, at +2, +1, 0, −1 and −2, (0/−2) lies 1.58 eV below the conduction-band bottom, the uncounted state at a charge of +2 misses being stable by 0.85 eV and the uncounted state at a charge of −1 misses being stable by 1.61 eV. A carrier in a wide orbital is counted from its band edge there, and moves with it from r²SCAN to HSE06. The energy of so spread a hole depends on the cell. At its one k-point, the perfect crystal's highest filled level lies 0.02 eV below the valence-band top. The formation energy in mid-gap is then 3.37 eV, under the conditions of growth that favour the defect most.", "At a charge of 0 and +1 it has in effect become O on S's site beside a vacancy of O. No barrier to that change was calculated, so a plain vacancy may persist, with other levels. Only the nearest neighbours are listed, so longer bonds may be left out.", "The remaining notes are on the crystal's structure and ground state.", "The crystal's relaxation moved far from the starting structure.", "Its volume ends 8% smaller and its cell's b ends 11% shorter than in the measured structure from which it began. The calculation leaves out thermal and zero-point expansion.", "Another structure of this formula, a measured one (COD 2018597) in space group P2_1/c, made of separate C₆H₇O₂NS molecules whose atoms are bonded differently, lies 58 meV per atom below the crystal."]}, "run_times": {"this_property": ["Our DFT code, r²SCAN single point (34 atoms, 32 k-points): 18 s on 4 vCPUs (Intel Xeon).", "Our DFT code, r²SCAN single point (34 atoms, 120 k-points): 14 s on 16 vCPUs (Intel Xeon).", "Our DFT code, r²SCAN single point with band energies, 4 runs (34 atoms): from 10 s (54 k-points, bands at 4 k-points) to 28 s (32 k-points, bands at 90 k-points) on 16 vCPUs (Intel Xeon), summing to 68 s.", "Our DFT code, HSE06 single point with band energies (34 atoms, 16 k-points, bands at 3 k-points): 93 s on 16 vCPUs (Intel Xeon).", "Our DFT code, r²SCAN DFPT Γ-point phonons, permittivity and Born charges with their ground state (34 atoms, 32 k-points, further k-points of its own for the field's response): 2.0 min on 16 vCPUs (Intel Xeon).", "pydefect, finite-size charge corrections, 16 runs: 2 to 3 s each on 4 vCPUs (AMD EPYC), summing to 33 s.", "Its runs, timed or not, include those on the perfect crystal, and any on an element, but not those behind its hull of competing phases."]}}